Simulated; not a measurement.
{"formula": "Sc2Pt4InAl", "space_group": "P-3m1", "property": "Bader charges", "method": {"name": "r²SCAN, with Bader's analysis of the density", "program": "our DFT code", "known_error": "In our tests on over 100 crystals, our DFT code's and VASP's mean charges of an element differed by 0.01 e in the median, and by about 0.3 e at most, in perchlorates, where our DFT code's match a calculation with all the electrons."}, "notes": ["Sites are numbered by element in the order of the structure's list, and are given only where an element's atoms differ by 0.05 e or more.", "A Bader charge is not an oxidation state: in a salt it's usually smaller, and in an alloy it also counts how the atoms share the space.", "Our own script averages the atoms' charges, and gives any maximum of the density on a bond between two like atoms of a non-metal or metalloid to those atoms.", "Electrons between the atoms, as in an electride, count as an atom's unless the density has a maximum there.", "The values leave out spin–orbit coupling."], "values": {"mean_charges_e": {"Sc": 1.73, "Pt": -1.52, "In": 0.71, "Al": 1.91}, "charges_of_unlike_sites_e": {"Pt1": -1.8, "Pt2": -1.24}, "mean_basin_volumes_Å3": {"Sc": 10.7, "Pt": 24.5, "In": 16.3, "Al": 7.4}}, "structure": {"cell": {"a": 4.347, "c": 8.746}, "sites": [["Sc", "2d", "1/3", "2/3", 0.2554], ["Pt", "2d", "1/3", "2/3", 0.5835], ["Pt", "2d", "1/3", "2/3", 0.8983], ["In", "1a", 0, 0, 0], ["Al", "1b", 0, 0, 0.5]], "relaxed_in": "r²SCAN", "starting_structure": "a calculated one from the Open Quantum Materials Database"}, "ground_state": {"method": "r²SCAN", "program": "our DFT code", "energy_above_hull_meV_per_atom": 45, "magnetic_order": "none"}, "run_times": {"this_property": ["Our DFT code, r²SCAN single point with Bader charges (8 atoms, 882 k-points): 23 s on 4 vCPUs (AMD EPYC)."]}}